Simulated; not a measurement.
{"formula": "La2S3", "space_group": "Pnma", "property": "point defect", "of": {"defect": "Sm on La's site", "site": ["La", "4c", 0.2645, 0.25, 0.9558]}, "method": {"name": "HSE06 supercell at one k-point, with the atoms held where r²SCAN+rVV10 left them after a search in PBEsol, and corrected for its size, with the 4f electrons of Sm held in the core, as many as Sm³⁺ has", "program": "VASP 6.6.1, with our DFT code for the band gap and the permittivities, and pydefect 0.10.1 for the correction", "known_error": "This sort of defect wasn't checked systematically, but donors' levels deeper than 0.1 eV were 0.3 eV from measured ones on average, and anion vacancies' 0.5 eV; any level at which the 4f shell of Sm gains or loses an electron is missing, and so is any charge that needs one; it binds localised holes less deeply than our study in r²SCAN, by up to 2 eV in the widest gaps."}, "notes": ["Charges from +2 to −2 were calculated, in a supercell of 80 atoms whose images lie 11.2 Å apart. There, at one mean-value k-point, away from Γ, VASP relaxed 18 defect structures with PBEsol, and then, with r²SCAN+rVV10, the best at each charge that the defect held. A relaxation stops, often at its first step in the second functional, once it is predicted to gain under 4 meV more in the first or 8 meV in the second, and that gain is counted. One that runs out of steps may have up to 50 meV left. The size correction (after Kumagai and Oba) uses a static permittivity of 18 to 20 by axis. Of two sites it is on the one that is lowest at a charge of 0, by 0.15 eV in PBEsol. Its other charges were started only there, and on another site its levels may differ.", "An electron that might trap itself beside it wasn't sought. This Sm has no valence electron left to give once the defect's charge is 0, so at +2 the further holes are on the host's atoms. Only the nearest neighbours are listed, so longer bonds may be left out.", "The remaining notes are on the crystal's structure and ground state.", "The gap in r²SCAN+rVV10 is typically 20 to 30% too narrow, by our tests."], "caution": "The crystal's structure or ground state is in some doubt; see the notes after the results.", "structure": {"cell": {"a": 7.587, "b": 4.15, "c": 15.844}, "sites": [["La", "4c", 0.145, 0.25, 0.2045], ["La", "4c", 0.2645, 0.25, 0.9558], ["S", "4c", 0.0103, 0.25, 0.3903], ["S", "4c", 0.1462, 0.25, 0.7802], ["S", "4c", 0.3714, 0.25, 0.567]], "relaxed_in": "r²SCAN+rVV10", "starting_structure": "a measured one from the Crystallography Open Database"}, "values": {"host_band_gap_eV": 1.73, "stable_charges": [2, 0], "further_charges_may_be_stable": true, "transition_levels": [{"charges": "+2/0", "above_valence_band_eV": 0.08, "below_conduction_band_eV": 1.65}]}, "ground_state": {"method": "r²SCAN+rVV10", "program": "our DFT code", "energy_above_hull_meV_per_atom": 0, "magnetic_order": "none"}, "notes_on_the_results": {"notes": ["VASP then ran HSE06 on four of the defect's structures and on the perfect cell, with the atoms held. Those are the states that were stable in r²SCAN or might become so, and the hybrid hasn't tested any other charge. The valence-band top is the perfect cell's highest level, moved by r²SCAN's step from its k-point to the true top, and the gap of 1.7 eV is HSE06's by our DFT code.", "As the Fermi level rises through the gap, the defect's charge goes from +2 to 0. (+2/0) lies 0.08 eV above the valence-band top and 1.65 eV below the conduction-band bottom. It takes more than one electron at once, but there the charge +1 lies 0.05 eV higher, so near that a negative U isn't shown. No negative state was found to be stable in the gap.", "Counting from the valence-band top, the study from r²SCAN+rVV10's energies, in the same gap, has (+1/0) at 0.13 eV. That study's energy at a charge of +1 isn't plain r²SCAN's, whose self-interaction tends to spread a carrier. The trapped hole's energy is taken from its orbital, as calculated in the same structure without that carrier.", "At a charge of 0, it has 7 S at 2.82 to 3.05 Å, where La had 7 S at 2.88 to 3.07 Å. At a charge of +2, it has 6 S at 2.66 to 2.89 Å, where La had 7 S at 2.88 to 3.07 Å (of which 1 S is now 3.53 Å away), and lies 0.5 Å off the site, and one S atom has moved 1.4 Å off its site, and two S have formed a bond of 2.14 Å.", "The 4f electrons of Sm are held in the core, so any band edge, level or trapping that they would bring is left out. Much of the conduction-band bottom lies on La, whose 4f levels r²SCAN+rVV10 misplaces, so the defect's levels are less sure than usual. That near the valence-band top, and at so high a charge, (+2/0) may not lie in the gap at all, given the error of the correction for the cell's size.", "The remaining notes are on the crystal's structure and ground state.", "Learned potentials relaxed some other structures of this formula and put them higher, and DFT didn't calculate them, so one may still be lower."]}, "run_times": {"this_property": ["Our DFT code, r²SCAN single point, 2 runs (20 atoms): 29 s (24 k-points) and 52 s (80 k-points) on 4 vCPUs (AMD EPYC).", "Our DFT code, r²SCAN single point with band energies (20 atoms, 24 k-points, bands at 44 k-points): 15 s on 16 vCPUs (AMD EPYC).", "Our DFT code, r²SCAN single point with band energies (20 atoms, 24 k-points, bands at 4 k-points): 21 s on 4 vCPUs (AMD EPYC).", "Our DFT code, HSE06 single point with band energies (20 atoms, 30 k-points, bands at 1 k-point): 2.1 min on 32 vCPUs (AMD EPYC).", "Our DFT code, r²SCAN single point with band energies (20 atoms, 40 k-points, bands at 4 k-points): 22 s on 4 vCPUs (AMD EPYC).", "Our DFT code, r²SCAN DFPT Γ-point phonons, permittivity and Born charges with their ground state (20 atoms, 40 k-points, further k-points of its own for the field's response): 1.7 min on 16 vCPUs (AMD EPYC).", "pydefect, finite-size charge corrections, 26 runs: 2 to 9 s each on 4 vCPUs, summing to 88 s.", "Its runs, timed or not, include those on the perfect crystal, and the semilocal search for the defect's structures."]}}